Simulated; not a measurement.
{"formula": "SnGe7", "space_group": "P-43m", "property": "electric field gradients and quadrupole couplings", "method": {"name": "r²SCAN", "program": "dft", "known_error": "In our tests on 74 crystals, 83 quadrupole couplings of various elements lay typically 10% from the measured ones, and within 25% four times in five, though small ones can be far off."}, "notes": ["The gradients are for atoms at rest. Vzz is the tensor's principal value of largest size. A coupling is the size of eQVzz/h, for the isotope's tabulated quadrupole moment Q (Stone, IAEA, INDC(NDS)-0833, 2021). A site's number counts its element's sites in the structure's order.", "Spin–orbit coupling is left out, which can move the gradients at and beside Sn. In our tests it moved some heavy elements' by next to nothing, and Bi's in Bi₂Se₃ by over half.", "The remaining notes are on the crystal's structure and ground state.", "r²SCAN puts grey tin, the reference for Sn, about 0.1 eV per atom too far below white tin, the metal (against the real difference in Mehl et al., arXiv:2010.07168). So a metal's formation energy can be about 0.1 eV too high for each Sn atom, as our fit to measured intermetallics also finds, with a wide scatter. That changes its energy above the hull only where elemental Sn is a competing phase."], "caution": "The crystal's structure or ground state is in some doubt; see the notes after the results.", "structure": {"cell": {"a": 5.795}, "sites": [["Sn", "1a", 0, 0, 0], ["Ge", "3c", 0, 0.5, 0.5], ["Ge", "4e", 0.2584, 0.2584, 0.2584]], "relaxed_in": "r²SCAN", "starting_structure": "an ordered model of a disordered alloy, made by putting other elements into a structure from the Materials Project or the Crystallography Open Database and relaxing it with the learned potential PET-OMat"}, "values": {"sites": {"Sn": {"Vzz_1e21_V_per_m2": 0.0}, "Ge1": {"Vzz_1e21_V_per_m2": 0.01}, "Ge2": {"Vzz_1e21_V_per_m2": -2.33, "asymmetry": 0.0, "Vzz_axis": "along ⟨111⟩ (towards a neighbouring Sn)", "isotope": "73Ge", "quadrupole_coupling_size_MHz": 11.0, "highest_NQR_line_MHz": 1.84}}}, "ground_state": {"method": "r²SCAN", "program": "dft", "energy_above_hull_meV_per_atom": 35, "magnetic_order": "none"}, "notes_on_the_results": {"notes": ["By Löwdin's projections, Ge1's p orbital along the axis of Vzz holds 0.89 electrons, and the two across it 0.88 each on average; Ge2's p orbital along the axis of Vzz holds 0.94 electrons, and the two across it 0.89 each on average. These counts move charge from anions to cations, so they compare only between sites with like neighbours, and to about 0.03 electron. In our tests an imbalance of under 0.2 electron followed the gradient poorly.", "At Ge1 the asymmetry comes out as 0.00, with Vzz along ⟨100⟩, and 73Ge's coupling and highest NQR line as 0.025 and 0.004 MHz. Only Vzz is given as a value, and it shows only that the gradient is near zero, since in a metal so small a one may be mostly the k-mesh's noise.", "The remaining notes are on the crystal's structure and ground state.", "The ground state's bands, in r²SCAN, touch or overlap only slightly, and that functional can close a real gap."]}, "run_times": {"this_property": ["r²SCAN single point with electric field gradients, 2 runs (8 atoms): 18 s (11×11×11 k-mesh) and 25 s (2,048 k-points) on 4 vCPUs (AMD EPYC).", "r²SCAN single point (8 atoms, 500 k-points): 14 s on 4 vCPUs (AMD EPYC).", "Together these used 3.8 vCPU-minutes."]}}